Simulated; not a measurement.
{"formula": "NbRu4Sn3", "space_group": "I4/mmm", "property": "magnetic ordering temperature, exchange couplings and magnons", "method": {"name": "r²SCAN linear response, with a classical Monte Carlo", "program": "The DFT code and UppASD 6.0.2"}, "notes": ["The spins are turned slightly, with all the electrons free to relax, and the energy is mapped on E = −Σ J e·e over pairs of unit vectors, so a positive J favours parallel spins.", "The model leaves out anisotropy, which can hold a collinear order against a small gain.", "The Curie–Weiss temperature is much rougher than an ordering temperature, and can have the wrong sign where couplings compete.", "A coupling's neighbours are the number of such pairs that an atom of its first site has, on average.", "The values leave out spin–orbit coupling."], "caution": "Some of these results are doubtful; see the notes after them.", "values": {"curie_temperature_K": null, "mean_field_temperature_K": null, "curie_weiss_temperature_K": 82, "model_keeps_the_order": false, "magnon_bandwidth_meV": null, "mean_spins_with_what_they_induce_μB": {"Ru": 0.23}, "chief_couplings": [{"pair": "Ru–Ru", "distance_Å": 3.09, "neighbours": 1, "J_meV": -0.13}, {"pair": "Ru–Ru", "distance_Å": 3.18, "neighbours": 1, "J_meV": 0.63}, {"pair": "Ru–Ru", "distance_Å": 3.22, "neighbours": 2, "J_meV": 6.25}, {"pair": "Ru–Ru", "distance_Å": 3.22, "neighbours": 2, "J_meV": 0.13}, {"pair": "Ru–Ru", "distance_Å": 4.47, "neighbours": 2, "J_meV": -0.52}, {"pair": "Ru–Ru", "distance_Å": 4.47, "neighbours": 2, "J_meV": -0.36}, {"pair": "Ru–Ru", "distance_Å": 4.53, "neighbours": 2, "J_meV": 0.47}, {"pair": "Ru–Ru", "distance_Å": 4.53, "neighbours": 2, "J_meV": -0.42}, {"pair": "Ru–Ru", "distance_Å": 4.56, "neighbours": 2, "J_meV": -0.21}, {"pair": "Ru–Ru", "distance_Å": 4.56, "neighbours": 2, "J_meV": -0.08}, {"pair": "Ru–Ru", "distance_Å": 6.45, "neighbours": 2, "J_meV": 2.69}, {"pair": "Ru–Ru", "distance_Å": 6.45, "neighbours": 2, "J_meV": -0.04}, {"pair": "Ru–Ru", "distance_Å": 9.66, "neighbours": 2, "J_meV": 0.55}, {"pair": "Ru–Ru", "distance_Å": 9.66, "neighbours": 6, "J_meV": 0.0}]}, "structure": {"cell": {"a": 4.559, "c": 12.542}, "sites": [["Nb", "2a", 0, 0, 0], ["Ru", "8g", 0, 0.5, 0.1233], ["Sn", "2b", 0, 0, 0.5], ["Sn", "4e", 0, 0, 0.2474]], "relaxed_in": "r²SCAN", "starting_structure": "a calculated one from the Alexandria database"}, "ground_state": {"method": "r²SCAN", "program": "dft", "energy_above_hull_meV_per_atom": 58, "magnetic_order": "ferromagnetic", "kind_of_order_is_decided_in_this_method": false}, "notes_on_the_results": {"notes": ["No d or f shell in it has a moment of over 0.25 μB, so the model takes the atoms with the largest moments for its spins. Such moments needn't act as rigid spins, so its temperatures may be far off.", "In this calculation it is a metal.", "All of one atom's couplings add up to: Ru +21.1 meV. The model fades them out between 12 and 24 Å, and each sum is of the faded ones, though the chief couplings are given whole. Pairs that the crystal's symmetry relates have different couplings in this order, which no Heisenberg model on a rigid lattice would give. One cause may be that the order strains the cell, so that the pairs' lengths differ from those listed by up to 0.16 Å. The couplings are therefore averaged, and then add up to: Ru +21.1 meV.", "Cooled in UppASD, the model ends in another collinear order, 1.0 meV per spin below this order. That gain is 9.0% of the cooled state's energy. In that state the Ru–Ru pairs at 4.47 Å that are parallel in this order have a mean cosine of −1.00, and the Ru–Ru pairs at 5.51 Å that are parallel in this order have a mean cosine of −1.00. That is for the averaged couplings. With those that were calculated, a small turn lowers this order's energy markedly, so a canted state or another order may lie lower.", "In a classical Monte Carlo (UppASD) the cooled state orders at 73 K, against 90 K in mean field. Since that state isn't the collinear order that was calculated, neither of its temperatures is given as a value. Couplings from small turns may not hold so far from the calculated order, so they suggest only that turning some spins would lower it. Moments this small change their size as they turn, which the model leaves out, so the temperatures may be wrong by a factor of two or more.", "The response is on a k-mesh of 384 points, with a smearing of 0.1 eV.", "A metal's distant couplings converge slowly. In our test on 142 metals of up to 16 atoms, by the force theorem, a k-mesh 1.5 times as fine, with the couplings faded out by 36 Å, changed the mean-field temperature by a median 1%. It changed those stiffnesses and magnon speeds that we would give as values by a median 3%, and one in ten by over 14%, and it reversed the order's stability against small turns in 9 of the metals.", "The remaining notes are on the crystal's structure and ground state.", "The magnetic order is undecided, since the lowest states are too close to rank with confidence. DFT often gives a metal weak moments that the real one lacks, so this one's may not be real.", "A distortion to a lower symmetry strains the crystal by up to 2.6%, which is averaged out in the structure that is given."]}, "run_times": {"this_property": ["r²SCAN single point (16 atoms, 72 k-points, spin-polarised, light settings): 27 s on 4 vCPUs (Intel Xeon).", "r²SCAN single point with exchange couplings (16 atoms, 384 k-points, spin-polarised): 22 min on 16 vCPUs (Intel Xeon).", "UppASD, classical Heisenberg Monte Carlo temperature scan with the model's ground state (8 spins and 7,128 couplings per cell, supercells of some thousands of spins): 17 min on 2 vCPUs (AMD EPYC).", "Together these used 6.4 vCPU-hours."]}}